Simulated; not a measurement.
{"formula": "CsF2", "space_group": "I4/mmm", "property": "lattice thermal conductivity", "of": {"temperature_K": 300}, "method": {"name": "the phonons' Boltzmann equation with three-phonon, four-phonon and isotope scattering but none by spins, and wave-like tunnelling between branches, on forces from r²SCAN", "program": "The DFT code, phono3py 4.13 and FourPhonon 1.3, with our own scripts for the force constants", "known_error": "In our tests near 300 K, some in PBEsol, crystals that were too anharmonic for this method or had imaginary modes came out at 0.3 to 4 times the measured value."}, "notes": ["Wavevectors q are in the reciprocal axes of the conventional cell.", "The remaining notes are on the crystal's structure and ground state.", "Where the moments lie on non-metals, the gap in r²SCAN can be far narrower than a hybrid functional's.", "r²SCAN can choose the wrong magnetic order, or give one to a crystal that really has none."], "caution": "Some of these results are doubtful; see the notes after them.", "structure": {"cell": {"a": 4.18, "c": 7.905}, "sites": [["Cs", "2a", 0, 0, 0], ["F", "4e", 0, 0, 0.3762]], "relaxed_in": "r²SCAN", "starting_structure": "a calculated one from the Alexandria database"}, "values": {"conductivity_W_per_m_K": null}, "ground_state": {"method": "r²SCAN", "program": "dft", "energy_above_hull_meV_per_atom": 0, "magnetic_order": "antiferromagnetic"}, "notes_on_the_results": {"notes": ["The conductivity isn't settled, since in displacements as large as thermal motion's at 300 K the cubic forces are 53.7% of the harmonic ones, and we trust force constants of the lattice at rest only up to 30%. The fitted force constants give no imaginary phonon.", "Its phonons' widths are on average 43.2% of their frequencies, counting none as over 100%, where we trust this perturbation theory only up to 8%. Without four-phonon scattering, whose calculated rates are unsure once they are so high, the mean width would be 3.6%. The solution itself came to 1.12 W/(m K), as a mean over directions. That and the figures below may be far off, and count as no values. In our tests, crystals that were too anharmonic mostly came out at 0.4 to 0.9 times their measured conductivities, but CuI at 4 times. The force constants were fitted to the forces in 84 randomly displaced supercells, with Born charges found by perturbation theory with PBEsol, on the crystal as relaxed in that.", "By direction, the solution came to 1.14 W/(m K) in the plane of a and b, and 1.09 along c.", "The forces are those of the antiferromagnetic state that was calculated, at 0 K. Its spins then have less symmetry than the crystal, so the fit averages the force constants over their domains, and misses the harmonic forces by 3.2%. Heat that the spins carry is left out, and so is their scattering of phonons. That scattering would lower the lattice's part, above all where the spins are disordered. In our test at 300 K, MnF₂, MnO and MnTe, and NiO and Fe₂O₃ with a U, came out at 0.7 to 1.4 times their measured conductivities, but Cr₂O₃ at 3.4 times.", "The heat capacity is 1.71 MJ/(m³ K). In displacements as large as classical thermal motion's, the cubic forces are 54% of the harmonic ones. The strongest bonds set that figure, which says little of a loosely held atom. Over all the modes, most of which carry little heat, the phonons' widths are on average 43.2% of their frequencies, and would be 3.6% without four-phonon scattering. Four-phonon collisions make 40% of the scattering of those that carry the heat.", "Half of the heat is carried by phonons below 32 cm⁻¹, and nine tenths below 68, in a spectrum that reaches 432 and whose widest gap runs from 184 to 420. Half is carried by free paths of over 9.2 nm, in modes that hold 1.9% of the heat capacity. Half is carried by phonons that are faster than 1.6 km/s, and half by those that live longer than 5.4 ps. These medians follow whichever modes still carry the heat, so more scattering can raise them.", "By frequency, in steps of 10 cm⁻¹ from zero, the shares of the heat are 7, 19, 19, 19, 15, 8, 4 and 5%, with 5% above 80. By branch, counted from the lowest at each wavevector, the first 6 carry 37, 34, 25, 0, 0 and 0%, and the other 3 together 4%.", "These are the 8 modes with the largest shares of the heat on this mesh of 5,202 wavevectors, each with its number of equivalent wavevectors, its frequency, speed and lifetime, and their joint share: branch 3 at q = (1/17, 0, 1/9), ×8, 18 cm⁻¹, 2.9 km/s, 20 ps, 2.5%; branch 3 at q = (1/17, 0, 0), ×4, 14 cm⁻¹, 3.0 km/s, 24 ps, 1.8%; branch 1 at q = (1/17, 1/17, 1/9), ×8, 10 cm⁻¹, 1.3 km/s, 63 ps, 1.4%; branch 2 at q = (2/17, 1/17, 1/9), ×16, 19 cm⁻¹, 2.5 km/s, 8.9 ps, 1.3%; branch 2 at q = (0, 0, 1/9), ×2, 4 cm⁻¹, 0.92 km/s, 340 ps, 1.3%; branch 1 at q = (0, 0, 1/9), ×2, 4 cm⁻¹, 0.92 km/s, 340 ps, 1.3%; branch 1 at q = (1/17, 1/17, 2/9), ×8, 13 cm⁻¹, 1.2 km/s, 63 ps, 1.1%; branch 2 at q = (1/17, 0, 1/3), ×8, 19 cm⁻¹, 2.1 km/s, 21 ps, 1.0%. The modes nearest Γ also stand for the longer waves that the mesh misses, so their shares, and those of the lowest frequencies, depend on the mesh. The four-phonon rates are sampled at random, so the lifetime and share of a mode that is scattered mostly that way can be far off.", "It would be the same with one isotope of each element, and the same by relaxation times, which treat every collision as resisting the flow. Tunnelling between modes gives 13% of it, or 0.15 W/(m K), which is left out of the shares of the heat above. Our own correction for the longest sound waves, which phono3py's mesh samples poorly, gives 5% of the conductivity. In grains of 100 nm, whose walls scatter every phonon, it is 0.96 W/(m K), or 86% as much. That includes 0.15 W/(m K) of tunnelling, which was calculated again with the walls' scattering added to the modes' widths. Of the heat in those grains, tunnelling aside, half is carried below 35 cm⁻¹ and nine tenths below 72, and the lowest three branches carry 96%. With tunnelling, the conductivity within such a grain is 0.99 W/(m K) along a, 0.99 along b and 0.90 along c. Tunnelling isn't calculated again for the mean value with one isotope of each element, but is held at 0.15 W/(m K). No value is given without four-phonon scattering, since it came out over three times as high or unphysical, as can happen where a mode has almost no three-phonon decay on the mesh.", "By the fitted force constants, the lowest optical mode at Γ is 113 cm⁻¹, moving the atoms mostly perpendicular to c, with 78% of its kinetic energy on F and 22% on Cs; and the lowest mode of the waves that double the cell, at the zone-boundary point q = (0, 0, 1), is 28 cm⁻¹, moving the atoms mostly perpendicular to c, with 80% of its kinetic energy on Cs and 20% on F. Under 40 cm⁻¹ the fit can be off by tens of cm⁻¹, and can hide a weak instability. A mode can be low because its atoms are heavy, so these shares needn't show which atom is held most loosely.", "At 300 K its phonons are strongly damped. Heat then also shifts their frequencies, which is left out, and can change the value by a third or more.", "A separate calculation of its harmonic spectrum, by frozen waves, found no imaginary mode at its own wavevectors."]}, "run_times": {"this_property": ["Drawing of randomly displaced supercells: 1 s on 4 vCPUs (AMD EPYC).", "r²SCAN single point, 20 runs (spin-polarised): from 6 s to 19 s (both of those: 30 atoms, 2×2×2 k-mesh) on 16 vCPUs, summing to 4.0 min.", "r²SCAN single point, 68 runs (spin-polarised): from 13 s (18 atoms, 2×2×2 k-mesh) to 62 s (30 atoms, 6 k-points) on 4 vCPUs (Intel Xeon), summing to 36 min.", "PBEsol single point, 2 runs (6 atoms, spin-polarised): 9 s (64 k-points) and 23 s (324 k-points) on 4 vCPUs (Intel Xeon).", "PBEsol relaxation (6 atoms, 64 k-points, spin-polarised, 6 steps): 16 s on 4 vCPUs (Intel Xeon).", "PBEsol single point with band energies (6 atoms, 324 k-points, bands at 141 k-points, spin-polarised): 11 s on 16 vCPUs (Intel Xeon).", "PBEsol single point with band energies (6 atoms, 324 k-points, bands at 18 k-points, spin-polarised): 18 s on 4 vCPUs (Intel Xeon).", "PBEsol DFPT permittivity and Born charges with their ground state (6 atoms, 120 k-points, further k-points of its own for the field's response, spin-polarised): 15 s on 16 vCPUs (Intel Xeon).", "phono3py and FourPhonon, phonon Boltzmann transport with three-phonon scattering and randomly sampled four-phonon processes, after a fit of force constants to given forces (3 atoms, 5,202 three-phonon q-points): 5.5 min on 16 vCPUs (AMD EPYC).", "Together these used 5.2 vCPU-hours."]}}